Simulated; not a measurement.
{"formula": "Hf3TiO8", "space_group": "P-1", "property": "point defect", "of": {"defect": "Hf vacancy", "site": ["Hf", "2i", 0.2154, 0.2859, 0.4804]}, "method": {"name": "r²SCAN supercell at one k-point, searched from several starting structures in PBEsol, corrected for its size, and set against HSE06's band edges, with the energies of the states that are stable or nearly so from a larger supercell of 192 atoms", "program": "VASP 6.6.1, with our DFT code for the band edges and the permittivity, and pydefect 0.10.1 for the correction", "known_error": "This sort of defect wasn't checked systematically, but donors' levels deeper than 0.1 eV were 0.4 eV from measured ones on average, and anion vacancies' 0.6 eV; formation energies were 0.5 eV off for Schottky and Frenkel pairs, nearly all in halides, and a like calculation of neutral oxygen vacancies was 0.8 eV off; those tests had no larger supercell."}, "notes": ["The remaining notes are on the crystal's structure and ground state.", "In a wide-gap oxide of Ti, V, Nb, Ta, Mo or W, the gap in r²SCAN is typically 0 to 15% below the measured edge of absorption, by our tests."], "caution": "Some of these results are doubtful; see the notes after them.", "values": {"host_band_gap_eV": 4.59, "stable_charges": null, "transition_levels": [{"charges": "+3/+2", "above_valence_band_eV": null, "below_conduction_band_eV": null}, {"charges": "+2/+1", "above_valence_band_eV": null, "below_conduction_band_eV": null}, {"charges": "+1/0", "above_valence_band_eV": null, "below_conduction_band_eV": null}, {"charges": "0/-1", "above_valence_band_eV": 1.35, "below_conduction_band_eV": 3.24}, {"charges": "-1/-2", "above_valence_band_eV": null, "below_conduction_band_eV": null}, {"charges": "-2/-4", "above_valence_band_eV": null, "below_conduction_band_eV": null}], "formation_energy_with_fermi_level_at_valence_band_top_eV": {"+3": null, "+2": null, "+1": 5.36, "0": 6.32, "-1": 7.66, "-2": null, "-4": 13.05}, "formation_energy_with_fermi_level_in_mid_gap_eV": 3.88, "growth_for_these_energies": {"favours_the_defect": "most", "chemical_potentials_from_elements_at_0_K_eV": {"Hf": -9.21}, "in_equilibrium_with": ["the phases into which the crystal would decompose, in its place", "O₂ gas at 1000 K and 1 bar", "solid HfO₂ from the Materials Project"]}, "opposite_growth": {"chemical_potentials_from_elements_at_0_K_eV": {"Hf": -3.4}, "in_equilibrium_with": ["the phases into which the crystal would decompose, in its place", "solid HfO₂ from the Materials Project", "solid TiO₂ from the Materials Project", "solid Ti₅O₉"], "adds_to_formation_energy_eV": 5.8}, "unpaired_electrons": {"+3": 1, "+2": 0, "+1": 1, "0": 0, "-1": 1, "-2": 0, "-4": 0}}, "structure": {"cell": {"a": 5.044, "b": 5.26, "c": 10.203, "alpha": 90.66, "beta": 90.83, "gamma": 99.17}, "sites": [["Hf", "2i", 0.2154, 0.2859, 0.4804], ["Hf", "2i", 0.2183, 0.2916, 0.9786], ["Hf", "2i", 0.2201, 0.794, 0.7704], ["Ti", "2i", 0.2484, 0.7938, 0.2731], ["O", "2i", 0.0391, 0.0346, 0.6243], ["O", "2i", 0.0505, 0.0217, 0.1219], ["O", "2i", 0.0613, 0.533, 0.6248], ["O", "2i", 0.0633, 0.5293, 0.1342], ["O", "2i", 0.4273, 0.6471, 0.407], ["O", "2i", 0.426, 0.6567, 0.9168], ["O", "2i", 0.4337, 0.137, 0.3383], ["O", "2i", 0.4449, 0.16, 0.8323]], "relaxed_in": "r²SCAN", "starting_structure": "an ordered model of a disordered alloy, made by putting other elements into a structure from the Materials Project or the Crystallography Open Database and relaxing it with the learned potential PET-OMat"}, "ground_state": {"method": "r²SCAN", "program": "our DFT code", "energy_above_hull_meV_per_atom": 27, "magnetic_order": "none"}, "notes_on_the_results": {"notes": ["Charges from +4 to −4 were calculated, in a supercell of 96 atoms whose images lie 10.5 Å apart. There, at one mean-value k-point, away from Γ, VASP relaxed 269 defect structures with PBEsol, and then, with r²SCAN, the best at each charge that the defect held. A relaxation stops, often at its first step in the second functional, once it is predicted to gain under 4 meV more in the first or 8 meV in the second, and that gain is counted. One that runs out of steps may have up to 50 meV left. The size correction (after Kumagai and Oba) uses a static permittivity of 18 to 30 by axis. Each of three sites of Hf had its own search through the charges. The numbers here are for the site Hf1, on which the defect costs least in r²SCAN, to within 0.1 eV, in mid-gap.", "Aligned by the mean electrostatic potential, HSE06's valence-band top lies 0.67 eV below r²SCAN's, and its conduction-band bottom 0.63 eV above r²SCAN's, whose gap is 3.29 eV with the supercell's settings. These values leave out spin–orbit coupling, which hardly changes the ground state's gap. Unless it is said below, a deep level stays put while those edges move, so its depth changes by that edge's shift.", "With r²SCAN, VASP also relaxed the states that are stable or nearly so in a larger supercell, of 192 atoms whose images lie 13.4 Å apart, and corrected them likewise. That changed their energies by +0.15 eV at +1, +0.10 eV at 0, −0.06 eV at −1, +0.03 eV at −3, +0.07 eV at −3 with the hole trapped, +0.06 eV at −3 with the hole trapped in another way and +0.03 eV at −4. The results include those changes, while the structures, the relaxation that follows a capture and the energy of any state that wasn't run there are the first cell's. Counting from the valence-band top, the first cell alone gave (+3/+1) at 0.83 eV; (+1/0) at 1.02 eV; (0/−1) at 1.50 eV; (−1/−4) at 1.77 eV. Not all of that is settled. A still larger cell might move (0/−1) by up to as much again, either way.", "Not every state passed its checks in the larger supercell: at a charge of +4, not every run there finished and came to rest; at a charge of +3, its atoms both began and ended in another arrangement there than the first cell's; at a charge of +2, its atoms both began and ended in another arrangement there than the first cell's; at a charge of −2, not every run there finished and came to rest. So that cell gives no settled energy at a charge of +4, +3, +2 or −2. Any figure for those charges is only rough, and takes its change from the nearest states that passed, as +0.15 eV at +4, +0.15 eV at +3, +0.15 eV at +2 and −0.01 eV at −2. That leaves the list of stable charges and the levels (+3/+1), (+1/0) and (−1/−4) unsettled.", "At a charge of −4, its 7 nearest O (at first 2.06 to 2.20 Å away) move about 0.2 Å outwards. At a charge of −1, with one unpaired electron and 84% of the atoms' spin on two O, one O atom nearby moves 1.1 Å, and then has 1 O at 1.34 Å. At a charge of 0, one O atom nearby moves 1.8 Å towards the site, and then has 2 O at 1.46 to 1.48 Å. At a charge of +1, with one unpaired electron and 77% of the atoms' spin on two O, one O atom nearby moves 1.8 Å, into the empty site, and then has 2 O at 1.31 to 1.40 Å. At a charge of +3, with one unpaired electron and 81% of the atoms' spin on two O, one O atom nearby moves 2.0 Å, into the empty site, and then has 2 O at 1.32 to 1.39 Å, and 5 atoms have between them formed 3 O–O bonds of 1.32 to 1.50 Å.", "At a charge of −2 it or the atoms near it can rearrange, but the best such structure that was found seems to miss being stable by 0.13 eV (which isn't settled) where it comes nearest: its 7 nearest O (at first 2.06 to 2.20 Å away) move by 0.1 to 0.8 Å outwards, and two O have formed a bond of 1.51 Å.", "These energies put the crystal 27 meV per atom above its competing phases of other formulas, which is within the functional's error, so it is taken as level with them, which narrows the chemical potentials' range or fixes them.", "The following capture's numbers are only for information, and aren't settled, since the energy of one of its two charges isn't. At a charge of −1 the defect can capture an electron from the conduction-band bottom, which frees 2.66 eV. The atoms then move, by 11.1 amu^½ Å in mass-weighted distance, and give 1.35 eV to phonons, so the emission peaks at 1.30 eV. Of that relaxation, 0.28 eV is the correction for the cell's size, mostly for the ions' polarisation beyond it. The motion and its forces are only those within the cell. By the forces that set off that motion, the phonons' mean energy is 71 meV, and so the Huang–Rhys factor is 19. That makes the band 0.73 eV wide at half its height in the cold, and 0.78 eV at 300 K. The two states' parabolas cross 0.31 eV up, which is the classical barrier to capture without light. Any error in HSE06's gap passes into these energies. This capture is at the level (−1/−2), 1.93 eV above the valence-band top and 2.66 eV below the conduction-band bottom. That isn't among the levels above, since the state at a charge of −2 seems to miss being stable by 0.13 eV (which isn't settled) where it comes nearest. In that state, its 7 nearest O (at first 2.06 to 2.20 Å away) move by 0.1 to 0.8 Å outwards, and two O have formed a bond of 1.51 Å.", "At a charge of 0 at least one starting structure didn't settle, or rearranged the whole cell, and is left out. At a charge of −2 or above, the vacancy's holes can bond the anions around it in many ways. So further starting structures brought those anions together, or moved one towards the empty site. The most promising new structures, if any, were also relaxed in r²SCAN, and count where it finds them clearly lower. A still lower one isn't ruled out.", "The levels on the other sites are only for information, and are from r²SCAN's energies in the first supercell, counted from HSE06's valence-band top. On Hf2 it costs 0.17 eV more in mid-gap, and has (+4/+3) at 0.06 eV; (+3/+2) at 0.61 eV; (+2/+1) at 0.72 eV; (+1/0) at 0.76 eV; (0/−1) at 1.67 eV; (−1/−4) at 1.74 eV. On Hf3 it costs 0.46 eV more in mid-gap, and has (+2/+1) at 0.67 eV; (+1/0) at 0.97 eV; (0/−4) at 1.77 eV. Another site is within 0.1 eV of the cheapest somewhere in the gap, and its donor level may differ from the reported site's by over 0.25 eV, so the real crystal may have both sites' levels.", "This method gives each carrier all of its band edge's move from r²SCAN to HSE06, or none of it, though a carrier may really take a part. Carriers that several atoms near the defect share, or that spread widely only in the larger supercell, are given none, which may leave the calculated state too low at a charge of +4, +3 and +1. So the energy at a charge of +4 turns on that, and isn't settled. That leaves the list of stable charges and the levels (+3/+1) and (+1/0) unsettled.", "The closed shell at a charge of +2 came out unstable beside a stable open one, from whose structure it wasn't started. So a lower form or spin of it may have been missed, and its energy and levels aren't settled. The closed shell at a charge of −2 came out unstable beside a stable open one, from whose structure it wasn't started. So a lower form or spin of it may have been missed, and its energy and levels aren't settled.", "These numbers aren't settled, and are only for information. The charges that came out stable are +3, +1, 0, −1 and −4. With the Fermi level at the valence-band top, the formation energy came out at 3.87 eV at a charge of +4, 3.70 eV at +3, 4.71 eV at +2 and 9.59 eV at −2. Counted from the valence-band top, the runs put the level (+3/+1) at 0.83 eV, the level (+1/0) at 0.96 eV and the level (−1/−4) at 1.80 eV.", "With the Fermi level at the valence-band top, the formation energy is 11.47 eV at a charge of −3. By these runs that charge is never stable.", "O₂ is taken as no richer than at 1000 K and 1 bar, and all else is at 0 K. With the Fermi level less than 1.32 eV below the conduction-band bottom its energy is below zero, so it would form until it had pushed the Fermi level back.", "The size correction reaches 2.0 eV in the first supercell, so the energy at a charge of −4 is less sure. Its structure at a charge of +2 isn't described here, and may differ by bonds that are broken or made. Only the nearest neighbours are listed, so longer bonds may be left out. An element's sites are numbered in the order in which the structure lists them. In such a compound of Ti, HSE06's gap may be too wide as well as too narrow, and the levels' depths err with it. The edges' error also passes into the formation energies of charged states, and of those with a shallow or localised carrier."]}, "run_times": {"this_property": ["Our DFT code, r²SCAN single point (24 atoms, 40 k-points): 21 s on 4 vCPUs (Intel Xeon 6975P-C).", "Our DFT code, HSE06 single point with band energies (24 atoms, 18 k-points, bands at 7 k-points): 2.8 min on 16 vCPUs (AMD EPYC).", "Our DFT code, r²SCAN single point with band energies (24 atoms, 72 k-points, bands at 4 k-points): 32 s on 4 vCPUs (Intel Xeon 6975P-C).", "Our DFT code, r²SCAN DFPT Γ-point phonons, permittivity and Born charges with their ground state (24 atoms, 40 k-points, further k-points of its own for the field's response): 3.3 min on 16 vCPUs (Intel Xeon).", "pydefect, finite-size charge corrections, 276 runs: 2 to 7 s each on 4 vCPUs, summing to 12 min.", "Its runs, timed or not, include those on the perfect crystal, and any on an element, but not those behind its hull of competing phases."]}}